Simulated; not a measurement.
{"formula": "KLiSO4", "space_group": "P31c", "property": "infrared spectrum", "method": {"name": "r²SCAN, from the harmonic vibrations at Γ and the Born charges", "program": "dft", "known_error": "In our tests of r²SCAN on 200 measured infrared and Raman lines of 41 crystals, half of the frequencies were within 1.6% and nine in ten within 7%, soft ones worst, but no intensity was compared with a measurement."}, "notes": ["By symmetry, the optical modes are 6A1 + 13E, seen in both Raman and infrared spectra; and 7A2, seen in neither.", "Only a few kinds of bond are examined in naming a mode's motion, so it may also stretch others.", "The lines are at their harmonic, transverse frequencies. Stability away from Γ wasn't calculated. Intensities are areas, averaged over directions and for a mole of the formula as it's written. A relative one has the largest as 100, and is null where symmetry forbids the line. Brackets give the direction of the field that is absorbed. Only the main shares of the kinetic energy are given.", "The remaining notes are on the crystal's structure and ground state.", "The gap in r²SCAN is typically 20 to 30% too narrow, by our tests."], "values": {"infrared_active_lines": 19, "strongest_line_cm-1": 1115, "its_intensity_km_per_mol": 1416, "total_intensity_km_per_mol": 3395, "highest_polar_longitudinal_frequency_cm-1": 1202, "lines": [{"frequency_cm-1": 40, "symmetry": "E (⊥ c)", "relative_intensity": 0, "raman_active": true, "kinetic_energy": "O 97%", "motion": "turns SO₄ groups"}, {"frequency_cm-1": 68, "symmetry": "E (⊥ c)", "relative_intensity": 0, "raman_active": true, "kinetic_energy": "O 76%, S 20%", "motion": "shifts SO₄ groups"}, {"frequency_cm-1": 107, "symmetry": "E (⊥ c)", "relative_intensity": 0, "raman_active": true, "kinetic_energy": "K 90%"}, {"frequency_cm-1": 129, "symmetry": "E (⊥ c)", "relative_intensity": 8, "raman_active": true, "kinetic_energy": "K 67%, O 23%"}, {"frequency_cm-1": 132, "symmetry": "A1 (∥ c)", "relative_intensity": 4, "raman_active": true, "kinetic_energy": "K 72%, O 18%"}, {"frequency_cm-1": 134, "symmetry": "E (⊥ c)", "relative_intensity": 0, "raman_active": true, "kinetic_energy": "O 78%", "motion": "turns SO₄ groups"}, {"frequency_cm-1": 145, "symmetry": "A2", "relative_intensity": null, "raman_active": false, "kinetic_energy": "K 85%"}, {"frequency_cm-1": 169, "symmetry": "A2", "relative_intensity": null, "raman_active": false, "kinetic_energy": "O 61%, S 27%", "motion": "shifts SO₄ groups"}, {"frequency_cm-1": 217, "symmetry": "A1 (∥ c)", "relative_intensity": 0, "raman_active": true, "kinetic_energy": "O 98%", "motion": "turns SO₄ groups"}, {"frequency_cm-1": 224, "symmetry": "A2", "relative_intensity": null, "raman_active": false, "kinetic_energy": "O 91%", "motion": "turns SO₄ groups"}, {"frequency_cm-1": 403, "symmetry": "A1 (∥ c)", "relative_intensity": 19, "raman_active": true, "kinetic_energy": "Li 87%"}, {"frequency_cm-1": 409, "symmetry": "E (⊥ c)", "relative_intensity": 3, "raman_active": true, "kinetic_energy": "Li 53%, O 47%"}, {"frequency_cm-1": 415, "symmetry": "E (⊥ c)", "relative_intensity": 17, "raman_active": true, "kinetic_energy": "Li 56%, O 43%"}, {"frequency_cm-1": 423, "symmetry": "A2", "relative_intensity": null, "raman_active": false, "kinetic_energy": "Li 92%"}, {"frequency_cm-1": 471, "symmetry": "E (⊥ c)", "relative_intensity": 7, "raman_active": true, "kinetic_energy": "O 62%, Li 36%", "motion": "bends SO₄ groups"}, {"frequency_cm-1": 474, "symmetry": "E (⊥ c)", "relative_intensity": 6, "raman_active": true, "kinetic_energy": "O 66%, Li 32%", "motion": "bends SO₄ groups"}, {"frequency_cm-1": 617, "symmetry": "A1 (∥ c)", "relative_intensity": 1, "raman_active": true, "kinetic_energy": "O 69%, S 26%", "motion": "bends SO₄ groups"}, {"frequency_cm-1": 626, "symmetry": "E (⊥ c)", "relative_intensity": 10, "raman_active": true, "kinetic_energy": "O 72%, S 23%", "motion": "bends SO₄ groups"}, {"frequency_cm-1": 629, "symmetry": "E (⊥ c)", "relative_intensity": 0, "raman_active": true, "kinetic_energy": "O 71%, S 23%", "motion": "bends SO₄ groups"}, {"frequency_cm-1": 629, "symmetry": "A2", "relative_intensity": null, "raman_active": false, "kinetic_energy": "O 74%, S 20%", "motion": "bends SO₄ groups"}, {"frequency_cm-1": 1008, "symmetry": "A1 (∥ c)", "relative_intensity": 0, "raman_active": true, "kinetic_energy": "O 99%", "motion": "stretches S–O symmetrically"}, {"frequency_cm-1": 1010, "symmetry": "A2", "relative_intensity": null, "raman_active": false, "kinetic_energy": "O 99%", "motion": "stretches S–O symmetrically"}, {"frequency_cm-1": 1115, "symmetry": "E (⊥ c)", "relative_intensity": 100, "raman_active": true, "kinetic_energy": "O 56%, S 44%", "motion": "stretches S–O antisymmetrically"}, {"frequency_cm-1": 1116, "symmetry": "A1 (∥ c)", "relative_intensity": 56, "raman_active": true, "kinetic_energy": "O 57%, S 43%", "motion": "stretches S–O antisymmetrically"}, {"frequency_cm-1": 1116, "symmetry": "E (⊥ c)", "relative_intensity": 7, "raman_active": true, "kinetic_energy": "O 56%, S 44%", "motion": "stretches S–O antisymmetrically"}, {"frequency_cm-1": 1200, "symmetry": "A2", "relative_intensity": null, "raman_active": false, "kinetic_energy": "O 57%, S 43%", "motion": "stretches S–O antisymmetrically"}]}, "structure": {"cell": {"a": 5.11, "c": 8.706}, "sites": [["K", "2a", 0, 0, 0], ["Li", "2b", "1/3", "2/3", 0.1872], ["S", "2b", "1/3", "2/3", 0.7983], ["O", "2b", "1/3", "2/3", 0.9684], ["O", "6c", 0.0574, 0.3946, 0.7432]], "relaxed_in": "r²SCAN", "starting_structure": "a calculated one from the Materials Project"}, "ground_state": {"method": "r²SCAN", "program": "dft", "energy_above_hull_meV_per_atom": 0, "magnetic_order": "none"}, "notes_on_the_results": {"notes": ["The Born charges, as means over directions and each element's atoms, are 1.19 for K, 1.10 for Li, 3.37 for S and −1.42 for O. A line's dipole needn't follow from the mean Born charges, since their principal values run from −2.36 to −0.95 for O.", "The remaining notes are on the crystal's structure and ground state.", "The crystal's relaxation began in space group Cc with 14 atoms in the primitive cell, and ended within 0.03 Å of the higher symmetry of space group P31c."]}, "run_times": {"this_property": ["r²SCAN DFPT Γ-point phonons, permittivity and Born charges with their ground state (14 atoms, 48 k-points, further k-points of its own for the field's response): 21 s on 16 vCPUs (AMD EPYC)."]}}